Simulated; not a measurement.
{"formula": "TaCo3", "space_group": "R-3m", "property": "a calculation that gave no result", "of": {"calculation": "small strains"}, "method": {"name": "small strains, for the crystal as relaxed in r²SCAN", "program": "The DFT code for the ground state"}, "notes": ["The remaining notes are on the crystal's structure and ground state.", "r²SCAN puts the magnetic metals Cr, Fe and Co too low in energy beside many of their compounds, so one that has been made can seem unstable, most of all where that element is among its competing phases.", "r²SCAN can give a metal moments that are too large, or that the real one lacks, and can choose the wrong order."], "structure": {"cell": {"a": 5.13, "c": 18.709}, "sites": [["Ta", "3a", 0, 0, 0], ["Ta", "6c", 0, 0, 0.218], ["Co", "9e", 0.5, 0, 0], ["Co", "18h", 0.1753, 0.8247, 0.1102]], "relaxed_in": "r²SCAN", "starting_structure": "a measured one from the Crystallography Open Database"}, "ground_state": {"method": "r²SCAN", "program": "dft", "energy_above_hull_meV_per_atom": 21, "magnetic_order": "ferromagnetic"}, "notes_on_the_results": {"notes": ["A strained cell's electrons did not reach self-consistency."]}, "run_times": {"this_calculation": ["r²SCAN relaxation in a fixed cell for the elastic constants, with its SCF unconverged, 4 runs (12 atoms, 11×11×11 k-mesh, spin-polarised, 1 step): 6.6 to 36 min each on 16 vCPUs, summing to 80 min."]}}